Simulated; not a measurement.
{"formula": "C18H16FN", "space_group": "P-1", "property": "electric field gradients and quadrupole couplings", "method": {"name": "r²SCAN+rVV10", "program": "dft", "known_error": "In our tests on 74 crystals, 83 quadrupole couplings of various elements lay typically 10% from the measured ones, and within 25% four times in five, though small ones can be far off."}, "notes": ["The gradients are for atoms at rest. Vzz is the tensor's principal value of largest size. A coupling is the size of eQVzz/h, for the isotope's tabulated quadrupole moment Q (Stone, IAEA, INDC(NDS)-0833, 2021). A site's number counts its element's sites in the structure's order.", "Our tests had no ²H, and no ¹⁴N in a molecule. Where water or a CH₃, NH₃ or NH₄ group turns, a measured coupling is an average, and can be far smaller.", "The remaining notes are on the crystal's structure and ground state.", "In a crystal of molecules, the gap in r²SCAN+rVV10 was typically 35 to 45% narrower than by G₀W₀ in our tests."], "caution": "Some of these results are doubtful; see the notes after them.", "values": {"sites": {"C1": {"Vzz_1e21_V_per_m2": 2.2, "asymmetry": 0.24}, "C2": {"Vzz_1e21_V_per_m2": 2.69, "asymmetry": 0.16}, "C3": {"Vzz_1e21_V_per_m2": 2.29, "asymmetry": 0.29}, "C4": {"Vzz_1e21_V_per_m2": 2.49, "asymmetry": 0.34}, "C5": {"Vzz_1e21_V_per_m2": -4.42, "asymmetry": 0.9}, "C6": {"Vzz_1e21_V_per_m2": -0.66, "asymmetry": 0.17}, "C7": {"Vzz_1e21_V_per_m2": -0.86, "asymmetry": 0.22}, "C8": {"Vzz_1e21_V_per_m2": 1.85, "asymmetry": 0.46}, "C9": {"Vzz_1e21_V_per_m2": -2.68, "asymmetry": 0.7}, "C10": {"Vzz_1e21_V_per_m2": 3.03, "asymmetry": 0.1}, "C11": {"Vzz_1e21_V_per_m2": 2.61, "asymmetry": 0.25}, "C12": {"Vzz_1e21_V_per_m2": 2.4, "asymmetry": 0.21}, "C13": {"Vzz_1e21_V_per_m2": 1.78, "asymmetry": 0.49}, "C14": {"Vzz_1e21_V_per_m2": 2.01, "asymmetry": 0.38}, "C15": {"Vzz_1e21_V_per_m2": 2.98, "asymmetry": 0.09}, "C16": {"Vzz_1e21_V_per_m2": 2.41, "asymmetry": 0.77}, "C17": {"Vzz_1e21_V_per_m2": 0.68, "asymmetry": 0.55}, "C18": {"Vzz_1e21_V_per_m2": 2.75, "asymmetry": 0.52}, "H1": {"Vzz_1e21_V_per_m2": 2.59, "asymmetry": 0.05, "isotope": "2H", "quadrupole_coupling_size_MHz": 0.179, "highest_NQR_line_MHz": 0.137}, "H2": {"Vzz_1e21_V_per_m2": 2.71, "asymmetry": 0.01, "isotope": "2H", "quadrupole_coupling_size_MHz": 0.187, "highest_NQR_line_MHz": 0.141}, "H3": {"Vzz_1e21_V_per_m2": 2.64, "asymmetry": 0.02, "isotope": "2H", "quadrupole_coupling_size_MHz": 0.183, "highest_NQR_line_MHz": 0.138}, "H4": {"Vzz_1e21_V_per_m2": 2.89, "asymmetry": 0.06, "isotope": "2H", "quadrupole_coupling_size_MHz": 0.2, "highest_NQR_line_MHz": 0.153}, "H5": {"Vzz_1e21_V_per_m2": 2.86, "asymmetry": 0.07, "isotope": "2H", "quadrupole_coupling_size_MHz": 0.197, "highest_NQR_line_MHz": 0.151}, "H6": {"Vzz_1e21_V_per_m2": 3.6, "asymmetry": 0.18, "isotope": "2H", "quadrupole_coupling_size_MHz": 0.249, "highest_NQR_line_MHz": 0.198}, "H7": {"Vzz_1e21_V_per_m2": 2.87, "asymmetry": 0.07, "isotope": "2H", "quadrupole_coupling_size_MHz": 0.198, "highest_NQR_line_MHz": 0.152}, "H8": {"Vzz_1e21_V_per_m2": 2.88, "asymmetry": 0.09, "isotope": "2H", "quadrupole_coupling_size_MHz": 0.199, "highest_NQR_line_MHz": 0.154}, "H9": {"Vzz_1e21_V_per_m2": 2.93, "asymmetry": 0.08, "isotope": "2H", "quadrupole_coupling_size_MHz": 0.203, "highest_NQR_line_MHz": 0.156}, "H10": {"Vzz_1e21_V_per_m2": 2.87, "asymmetry": 0.07, "isotope": "2H", "quadrupole_coupling_size_MHz": 0.198, "highest_NQR_line_MHz": 0.152}, "H11": {"Vzz_1e21_V_per_m2": 2.79, "asymmetry": 0.02, "isotope": "2H", "quadrupole_coupling_size_MHz": 0.193, "highest_NQR_line_MHz": 0.146}, "H12": {"Vzz_1e21_V_per_m2": 2.88, "asymmetry": 0.05, "isotope": "2H", "quadrupole_coupling_size_MHz": 0.199, "highest_NQR_line_MHz": 0.151}, "H13": {"Vzz_1e21_V_per_m2": 2.87, "asymmetry": 0.07, "isotope": "2H", "quadrupole_coupling_size_MHz": 0.199, "highest_NQR_line_MHz": 0.152}, "H14": {"Vzz_1e21_V_per_m2": 2.9, "asymmetry": 0.05, "isotope": "2H", "quadrupole_coupling_size_MHz": 0.2, "highest_NQR_line_MHz": 0.153}, "H15": {"Vzz_1e21_V_per_m2": 2.63, "asymmetry": 0.02, "isotope": "2H", "quadrupole_coupling_size_MHz": 0.182, "highest_NQR_line_MHz": 0.137}, "H16": {"Vzz_1e21_V_per_m2": 2.92, "asymmetry": 0.05, "isotope": "2H", "quadrupole_coupling_size_MHz": 0.202, "highest_NQR_line_MHz": 0.154}, "N": {"Vzz_1e21_V_per_m2": -10.0, "asymmetry": 0.11, "Vzz_axis": "at 75° to the line to its nearest atom, an H", "isotope": "14N", "quadrupole_coupling_size_MHz": 4.95, "highest_NQR_line_MHz": 3.84}, "F": {"Vzz_1e21_V_per_m2": 27.3, "asymmetry": 0.17}}}, "structure": {"cell": {"a": 8.635, "b": 9.521, "c": 9.567, "alpha": 108.84, "beta": 100.36, "gamma": 114.41}, "sites": [["C", "2i", 0.0256, 0.1159, 0.2704], ["C", "2i", 0.028, 0.2051, 0.4187], ["C", "2i", 0.1081, 0.7642, 0.3708], ["C", "2i", 0.1118, 0.8693, 0.5291], ["C", "2i", 0.119, 0.0505, 0.8239], ["C", "2i", 0.1726, 0.6396, 0.3832], ["C", "2i", 0.1934, 0.5414, 0.2299], ["C", "2i", 0.232, 0.6357, 0.1284], ["C", "2i", 0.244, 0.7967, 0.1725], ["C", "2i", 0.2557, 0.0361, 0.6289], ["C", "2i", 0.261, 0.5651, 0.9907], ["C", "2i", 0.2602, 0.1287, 0.777], ["C", "2i", 0.2829, 0.8807, 0.0762], ["C", "2i", 0.3008, 0.6489, 0.8958], ["C", "2i", 0.311, 0.8077, 0.9394], ["C", "2i", 0.3564, 0.5266, 0.2949], ["C", "2i", 0.3584, 0.7275, 0.5176], ["C", "2i", 0.4465, 0.6298, 0.4495], ["H", "2i", 0.0341, 0.3132, 0.7127], ["H", "2i", 0.069, 0.5436, 0.4055], ["H", "2i", 0.0705, 0.4146, 0.1566], ["H", "2i", 0.1314, 0.1742, 0.2276], ["H", "2i", 0.141, 0.3354, 0.4947], ["H", "2i", 0.198, 0.9706, 0.3166], ["H", "2i", 0.251, 0.4404, 0.9578], ["H", "2i", 0.2901, 1.0043, 0.1096], ["H", "2i", 0.322, 0.5902, 0.7887], ["H", "2i", 0.3404, 0.8757, 0.8673], ["H", "2i", 0.3426, 0.7237, 0.6274], ["H", "2i", 0.3671, 0.0957, 0.592], ["H", "2i", 0.3735, 0.2575, 0.8554], ["H", "2i", 0.3974, 0.4478, 0.2188], ["H", "2i", 0.4416, 0.8642, 0.5475], ["H", "2i", 0.4278, 0.3533, 0.481], ["N", "2i", 0.223, 0.8746, 0.3123], ["F", "2i", 0.1224, 0.1408, 0.9679]], "relaxed_in": "r²SCAN+rVV10", "starting_structure": "a measured one from the Crystallography Open Database"}, "ground_state": {"method": "r²SCAN+rVV10", "program": "dft", "energy_above_hull_meV_per_atom": 201, "magnetic_order": "none"}, "notes_on_the_results": {"notes": ["By Löwdin's projections, N's p orbital along the axis of Vzz holds 1.69 electrons, and the two across it 1.20 each on average. These counts move charge from anions to cations, so they compare only between sites with like neighbours, and to about 0.03 electron. In our tests such counts followed large changes of a gradient, but not always those of about 10%.", "Where the asymmetry is near 1, Vzz's sign and axis say little.", "The remaining notes are on the crystal's structure and ground state.", "Its volume ends 6% smaller than in the measured structure from which it began. The calculation leaves out thermal and zero-point expansion."]}, "run_times": {"this_property": ["r²SCAN+rVV10 single point with electric field gradients (72 atoms, 64 k-points): 29 s on 16 vCPUs (AMD EPYC).", "r²SCAN+rVV10 single point (72 atoms, 64 k-points): 49 s on 16 vCPUs (Intel Xeon).", "Together these used 21 vCPU-minutes."]}}